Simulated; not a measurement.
{"formula": "C13H14CoN2O8S2", "space_group": "P-1", "property": "magnetic ground state among collinear orders", "method": {"name": "r²SCAN+rVV10", "program": "dft", "known_error": "On insulators without a U in our tests, it told rightly whether a magnet has a net moment or is an antiferromagnet in 124 of 135, missed measured ordered moments by 0.4 μB on average, and gave an order to 9 of 22 that really have none. Its competing phases and elements may have used any of our builds. Put on one zero, their energies agreed within 0.13 meV per atom in nine of ten, but about one magnetic run in fifty ended in another state."}, "notes": ["The moments are spins alone, and a site's is that within a sphere whose radius is about 0.4 of its atom's shortest bond.", "A label such as N1 counts that element's sites, in the structure's order.", "Without a U, the gap in r²SCAN+rVV10 of a compound with moments on an open d shell can be several times too narrow."], "caution": "Some of these results are doubtful; see the notes after them.", "values": {"magnetic_order": "ferromagnetic", "kind_of_order_is_decided_in_this_method": false, "net_moment_μB_per_formula_unit": 3.0, "magnetisation_T": 0.086, "site_moments_μB": {"N1": 0.04, "N2": 0.03, "Co": 2.6}, "list_of_orders": [{"order": "spins opposed in none of the Co–Co pairs at 6.27 Å, all at 7.58 Å, all at 7.68 Å and all at 8.20 Å", "energy_meV_per_magnetic_atom": -0.1}, {"order": "spins opposed in all of the Co–Co pairs at 6.27 Å, all at 7.58 Å, all at 7.68 Å and none at 8.20 Å", "energy_meV_per_magnetic_atom": -0.1}, {"order": "spins opposed in none of the Co–Co pairs at 6.27 Å, all at 7.58 Å, all at 7.68 Å and none at 8.20 Å", "energy_meV_per_magnetic_atom": -0.1}, {"order": "spins opposed in all of the Co–Co pairs at 6.27 Å, all at 7.58 Å, all at 7.68 Å and all at 8.20 Å", "energy_meV_per_magnetic_atom": -0.1}, {"order": "parallel spins", "energy_meV_per_magnetic_atom": 0}]}, "structure": {"cell": {"a": 7.582, "b": 9.438, "c": 11.828, "alpha": 83.48, "beta": 76.28, "gamma": 88.07}, "sites": [["N", "2i", 0.1247, 0.1897, 0.1027], ["N", "2i", 0.2221, 0.0317, 0.2797], ["H", "2i", 0.0175, 0.3743, 0.0379], ["H", "2i", 0.0263, 0.5114, 0.7061], ["H", "2i", 0.0792, 0.3082, 0.8326], ["H", "2i", 0.1588, 0.9885, 0.6498], ["H", "2i", 0.1879, 0.583, 0.7359], ["H", "2i", 0.2266, 0.0748, 0.7902], ["H", "2i", 0.2272, 0.5108, 0.4445], ["H", "2i", 0.2503, 1.0061, 0.4489], ["H", "2i", 0.2812, 0.8504, 0.654], ["H", "2i", 0.3584, 0.8438, 0.8657], ["H", "2i", 0.3705, 0.426, 0.5343], ["H", "2i", 0.4117, 0.7742, 0.4314], ["H", "2i", 0.4442, 0.695, 0.0304], ["H", "2i", 0.4686, 0.6676, 0.2414], ["Co", "2i", 0.0794, 0.2244, 0.2776], ["C", "2i", 0.0818, 0.2738, 0.0153], ["C", "2i", 0.1166, 0.236, 0.9011], ["C", "2i", 0.197, 0.1061, 0.8778], ["C", "2i", 0.204, 0.062, 0.0807], ["C", "2i", 0.2426, 0.0141, 0.9687], ["C", "2i", 0.255, 0.9769, 0.1756], ["C", "2i", 0.2774, 0.9582, 0.3675], ["C", "2i", 0.2895, 0.4106, 0.4717], ["C", "2i", 0.3292, 0.8788, 0.9525], ["C", "2i", 0.3426, 0.8446, 0.157], ["C", "2i", 0.3681, 0.8271, 0.3565], ["C", "2i", 0.3763, 0.797, 0.0434], ["C", "2i", 0.3996, 0.7694, 0.2518], ["O", "2i", -0.0103, 0.3762, 0.6296], ["O", "2i", 0.018, 0.2547, 0.4568], ["O", "2i", 0.0551, 0.5842, 0.7518], ["O", "2i", 0.1603, 0.8898, 0.685], ["O", "2i", 0.1914, 0.1701, 0.6013], ["O", "2i", 0.3188, 0.3453, 0.2596], ["O", "2i", 0.4243, 0.5442, 0.6964], ["O", "2i", 0.5006, 0.2086, 0.38], ["S", "2i", 0.1087, 0.292, 0.5461], ["S", "2i", 0.4331, 0.3486, 0.3437]], "relaxed_in": "r²SCAN+rVV10", "starting_structure": "a measured one from the Crystallography Open Database"}, "ground_state": {"method": "r²SCAN+rVV10", "program": "dft", "energy_above_hull_meV_per_atom": 203}, "notes_on_the_results": {"notes": ["By their coarse meshes of k-points, the list's energies can be several meV off.", "The lowest orders that were compared lie within 1 meV per magnetic atom of each other, so in this method the crystal would order only below about 10 K, if at all, unless other pairs of spins couple more strongly.", "The magnetic order is undecided, since the lowest states are too close to rank with confidence. One of them has opposed spins and no net moment, and the values are for another.", "No state is clearly lower than this one, of those found from 17 collinear starts. The list's distances and energies, per Co, are from rougher runs with fewer k-points, on the structure relaxed from parallel spins. With the two compared states relaxed and with the full k-points, the lowest of them lies 0.1 meV per Co below this state, which is too little to count. The list leaves out further states, from −0.1 up."]}}